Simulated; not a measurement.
{"formula": "Li2O2", "space_group": "R3m", "property": "orbital make-up of the electronic states", "method": {"name": "r²SCAN, with Löwdin's projections of the states", "program": "our DFT code", "known_error": "In our tests on 61 crystals, our DFT code and VASP agreed within 0.05 eV on a centre and 1 point on a share nine times in ten, but another choice of orbitals often changes a share by 10 to 60% of itself, and typically moves a centre by 0.1 eV, or by 0.3 for an early metal's d and 0.7 for a metal's p."}, "notes": ["Our DFT code projects the states on free atoms' orbitals, made orthogonal by Löwdin's method, and our own script averages over energy, so counts and shares are approximate.", "A shell's centre is the mean energy of the middle 80% of its filled states, over all its element's atoms, and its marks are the means around their 10% and 90% points. Its count includes its share of the bonds, so a formally empty shell has one too.", "What a shell has below the lowest energy that is counted, as in the 2s bands of N, O and F, is left out, so its count can be short.", "Energies are from the valence-band top, and states are counted down to −12 eV. A shell may have gaps between its marks, so its centre is a mean and needn't be a level. Weight in a distant band can pull a mark far out, and the centre too.", "The shares of the highest filled and the lowest empty state are means over any states that are degenerate with them. Those within 0.3 eV can differ, since a flatter band nearby can outweigh that state.", "The rest of the states lies in shells that aren't named, such as most elements' outer s, or in no orbital, as between the atoms. Most metals' empty p shells aren't projected on, so their neighbours' counts and shares take in part of that weight.", "The remaining notes are on the crystal's structure and ground state.", "The gap in r²SCAN is typically 20 to 30% too narrow, by our tests."], "caution": "The crystal's structure or ground state is in some doubt; see the notes after the results.", "structure": {"cell": {"a": 3.085, "c": 11.797}, "sites": [["Li", "3a", 0, 0, 0], ["Li", "3a", 0, 0, 0.182], ["O", "3a", 0, 0, 0.4458], ["O", "3a", 0, 0, 0.5758]], "relaxed_in": "r²SCAN", "starting_structure": "a calculated one from the Alexandria database"}, "values": {"filled_shells": {"O 2p": {"electrons_per_atom": 4.7, "centre_eV": -3.38, "lower_mark_eV": -5.8, "upper_mark_eV": -0.5}}, "shares_within_0.3_eV_of_the_valence_band_top_percent": {"O 2p": 99, "the rest": 1}, "shares_within_0.3_eV_of_the_conduction_band_bottom_percent": {"O 2p": 69, "the rest": 31}, "shares_of_the_highest_filled_state_percent": {"O 2p": 99, "the rest": 1}, "shares_of_the_lowest_empty_state_percent": {"O 2p": 64, "the rest": 36}}, "ground_state": {"method": "r²SCAN", "program": "our DFT code", "energy_above_hull_meV_per_atom": 74, "magnetic_order": "none"}, "notes_on_the_results": {"notes": ["The remaining notes are on the crystal's structure and ground state.", "The crystal lies 74 meV per atom above another structure of this formula, one from the Materials Project in space group P6_3/mmc."]}, "run_times": {"this_property": ["Our DFT code, r²SCAN single point with density of states (4 atoms, 10×10×10 k-mesh, 21×21×21 k-mesh for the density of states): 14 s on 4 vCPUs (AMD EPYC)."]}}